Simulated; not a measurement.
{"formula": "Ca4NiO6", "space_group": "R-3c", "property": "orbital make-up of the electronic states", "method": {"name": "r²SCAN+U (U = 2.4 eV on Ni), with Löwdin's projections of the states", "program": "our DFT code", "known_error": "In our tests on eleven compounds of Cr to Ni, VASP's U, which acts on other orbitals than our DFT code's, gave the d states 1 to 9 points more of the valence edge, in one made the lowest empty state another band's, and moved the d states' centre up by up to 0.4 eV and the anion's p down by up to 0.6 in the five where those were compared, while another choice of orbitals often changes a share by 10 to 60% of itself."}, "notes": ["Our DFT code projects the states on free atoms' orbitals, made orthogonal by Löwdin's method, and our own script averages over energy, so counts and shares are approximate.", "A shell's centre is the mean energy of the middle 80% of its filled states, over all its element's atoms, and its marks are the means around their 10% and 90% points. Its count includes its share of the bonds, so a formally empty shell has one too.", "What a shell has below the lowest energy that is counted, as in the 2s bands of N, O and F, is left out, so its count can be short.", "Energies are from the valence-band top, and states are counted down to −12 eV. A shell may have gaps between its marks, so its centre is a mean and needn't be a level. Weight in a distant band can pull a mark far out, and the centre too.", "The U lowers the filled states of the shell that it acts on and raises the empty ones, so these figures depend on its size.", "The shares of the highest filled and the lowest empty state are means over any states that are degenerate with them. Those within 0.3 eV can differ, since a flatter band nearby can outweigh that state.", "The rest of the states lies in shells that aren't named, such as most elements' outer s, or in no orbital, as between the atoms. Most metals' empty p shells aren't projected on, so their neighbours' counts and shares take in part of that weight.", "The empty d shell of Ca is projected on for the shares, and not for the counts.", "The d shell of Ca is wide enough to take in part of the neighbours' states, so its weight in the filled states can be too high.", "The remaining notes are on the crystal's structure and ground state.", "In a compound of low-spin Fe, Co or Ni without moments, the gap in r²SCAN+U can be too wide as well as too narrow."], "values": {"filled_shells": {"Ni 3d": {"electrons_per_atom": 8.0, "centre_eV": -3.49, "lower_mark_eV": -4.5, "upper_mark_eV": -0.9}, "O 2p": {"electrons_per_atom": 5.2, "centre_eV": -1.66, "lower_mark_eV": -4.0, "upper_mark_eV": -0.3}}, "shares_within_0.3_eV_of_the_valence_band_top_percent": {"O 2p": 91, "Ni 3d": 4, "Ca 3d": 3, "the rest": 2}, "shares_within_0.3_eV_of_the_conduction_band_bottom_percent": {"Ni 3d": 46, "O 2p": 44, "Ca 3d": 5, "the rest": 5}, "shares_of_the_highest_filled_state_percent": {"O 2p": 92, "Ni 3d": 5, "Ca 3d": 2, "the rest": 2}, "shares_of_the_lowest_empty_state_percent": {"Ni 3d": 49, "O 2p": 40, "Ca 3d": 5, "the rest": 5}}, "structure": {"cell": {"a": 9.093, "c": 11.076}, "sites": [["Ca", "6a", 0, 0, 0.25], ["Ca", "18e", 0.3714, 0, 0.25], ["Ni", "6b", 0, 0, 0], ["O", "36f", 0.0296, 0.1847, 0.4005]], "relaxed_in": "r²SCAN+U (U = 2.4 eV on Ni)", "starting_structure": "a guess, made by putting other elements into another crystal's structure, and relaxing or resizing it with learned potentials"}, "ground_state": {"method": "r²SCAN+U", "program": "our DFT code", "energy_above_hull_meV_per_atom": 4, "magnetic_order": "none"}, "run_times": {"this_property": ["Our DFT code, r²SCAN+U single point with density of states, 2 runs (22 atoms, 4×4×4 k-mesh, 9×9×9 k-mesh for the density of states): 33 to 38 s each on 16 vCPUs (AMD EPYC).", "Of these, the runs added for the analysis of the shells used 8.8 vCPU-minutes.", "Of these, the runs added for the analysis of the band edges used 10 vCPU-minutes."]}}